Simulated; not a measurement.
{"formula": "MgNiCo3O8", "space_group": "R-3m", "property": "lattice thermal conductivity", "of": {"temperature_K": 300}, "method": {"name": "harmonic phonons by finite displacements in r²SCAN+U", "program": "Our DFT code for the forces and phonopy 4.13 for the interpolation, with our own scripts for the force constants and sums", "known_error": "In our tests of r²SCAN, 11 of 136 crystals with a measured structure had an imaginary mode, and in 7 crystals whose lowest mode was at 20i to 73i cm⁻¹, VASP's lay within 9 cm⁻¹ of it."}, "notes": ["Wavevectors q are in the reciprocal axes of the conventional cell.", "The remaining notes are on the crystal's structure and ground state.", "In our tests on oxides, the gap in r²SCAN with a U missed measured ones by 0.5 eV on average, and was about as often too wide as too narrow.", "r²SCAN+U can choose the wrong magnetic order, or give one to a crystal that really has none."], "caution": "Some of these results are doubtful; see the notes after them.", "structure": {"cell": {"a": 5.692, "c": 14.594}, "sites": [["Mg", "3a", 0, 0, 0], ["Ni", "3b", 0, 0, 0.5], ["Co", "9d", 0.5, 0, 0.5], ["O", "6c", 0, 0, 0.2326], ["O", "18h", 0.1538, 0.8462, 0.0988]], "relaxed_in": "r²SCAN+U (U = 2.4 eV on Ni and 2.3 eV on Co)", "starting_structure": "a calculated one from the Materials Project"}, "values": {"conductivity_W_per_m_K": null}, "ground_state": {"method": "r²SCAN+U", "program": "our DFT code", "energy_above_hull_meV_per_atom": 107, "magnetic_order": "ferrimagnetic", "kind_of_order_is_decided_in_this_method": false}, "notes_on_the_results": {"notes": ["No conductivity was calculated, since the Boltzmann equation needs every phonon to be real.", "There are imaginary modes at 2 of the 4 wavevectors that were calculated. The lowest calculated mode is 113i cm⁻¹ at q = (0, 0, 3/2). It has 100% of its kinetic energy on O, and moves the atoms mostly perpendicular to c. O moves furthest. So the crystal would distort at 0 K, unless zero-point motion prevents it. Heat can make such a structure stable, which harmonic phonons can't show.", "The remaining notes are on the crystal's structure and ground state.", "Another structure of this formula, one from the Materials Project in space group R3m, lies 28 meV per atom below the crystal.", "The magnetic order is undecided, since the lowest states are too close to rank with confidence."]}, "run_times": {"this_property": ["Our DFT code, r²SCAN+U single point (13 atoms, 6×6×6 k-mesh, spin-polarised): 28 s on 4 vCPUs (AMD EPYC).", "Our DFT code, r²SCAN+U single point, 45 runs (spin-polarised): from 41 s (13 atoms, 6×6×6 k-mesh) to 3.1 min (26 atoms, 108 k-points) on 16 vCPUs (AMD EPYC), summing to 86 min.", "Our DFT code, PBEsol+U single point, 6 runs (13 atoms, spin-polarised): from 6 s (50 k-points, light settings) to 26 s (400 k-points) on 4 vCPUs (AMD EPYC), summing to 80 s.", "Our DFT code, PBEsol+U search for the lowest filling of the orbitals, 2 runs (13 atoms, 16 k-points, spin-polarised, light settings): 6 to 28 s each on 4 vCPUs (AMD EPYC).", "Our DFT code, PBEsol+U relaxation (13 atoms, 5×5×5 k-mesh, spin-polarised, 6 steps): 18 s on 4 vCPUs (AMD EPYC).", "Our DFT code, PBEsol+U single point with band energies (13 atoms, 7×7×7 k-mesh, bands at 113 k-points, spin-polarised): 13 s on 16 vCPUs (AMD EPYC).", "Our DFT code, PBEsol+U single point with band energies (13 atoms, 7×7×7 k-mesh, bands at 29 k-points, spin-polarised): 18 s on 4 vCPUs (AMD EPYC).", "Our DFT code, PBEsol+U DFPT permittivity and Born charges with their ground state (13 atoms, 196 k-points, further k-points of its own for the field's response, spin-polarised): 74 s on 16 vCPUs (AMD EPYC).", "phonopy, phonon spectrum and thermal properties from given force constants (13 atoms): 6 s on 4 vCPUs (AMD EPYC).", "phonopy, phonon density of states from given force constants (13 atoms): 4 s on 4 vCPUs (AMD EPYC).", "Together these used 23 vCPU-hours."]}}